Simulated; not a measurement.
{"formula": "CuAlSe2", "space_group": "I-42d", "property": "point defect", "of": {"defect": "interstitial Se"}, "method": {"name": "HSE06 supercell at one k-point, with the atoms held where r²SCAN left them after a search in PBEsol, and corrected for its size", "program": "VASP 6.6.1, with our DFT code for the band gap and the permittivities, and pydefect 0.10.1 for the correction", "known_error": "This sort of defect wasn't checked systematically, but donors' levels deeper than 0.1 eV were 0.3 eV from measured ones on average, and anion vacancies' 0.5 eV."}, "notes": ["Charges from +4 to −2 were calculated, in a supercell of 48 atoms whose images lie 10.4 Å apart. There, at one k-point, VASP relaxed 25 defect structures with PBEsol, and then, with r²SCAN, the best at each charge that the defect held. A relaxation stops, often at its first step in the second functional, once it is predicted to gain under 4 meV more in the first or 8 meV in the second, and that gain is counted. One that runs out of steps may have up to 50 meV left. The size correction (after Kumagai and Oba) uses a static permittivity of 8.8 to 9.0 by axis.", "Only a few of its possible places were calculated, so a lower one may have been missed. Only the nearest neighbours are listed, so longer bonds may be left out.", "The remaining notes are on the crystal's structure and ground state.", "r²SCAN puts Cu's and Ag's filled d levels too high, so such a compound's gap is typically 0.6 to 1.1 eV too narrow, and can close."], "caution": "Some of these results are doubtful; see the notes after them.", "values": {"host_band_gap_eV": 2.28, "stable_charges": [0, -2], "transition_levels": [{"charges": "0/-2", "above_valence_band_eV": 2.02, "below_conduction_band_eV": 0.26}]}, "structure": {"cell": {"a": 5.595, "c": 11.046}, "sites": [["Cu", "4a", 0, 0, 0], ["Al", "4b", 0, 0, 0.5], ["Se", "8d", 0.2526, 0.25, 0.125]], "relaxed_in": "r²SCAN", "starting_structure": "a measured one from the Crystallography Open Database"}, "ground_state": {"method": "r²SCAN", "program": "our DFT code", "energy_above_hull_meV_per_atom": 0, "magnetic_order": "none"}, "notes_on_the_results": {"notes": ["VASP then ran HSE06 on five of the defect's structures and on the perfect cell, with the atoms held. Those are the states that were stable in r²SCAN or might become so, and the hybrid hasn't tested any other charge. The valence-band top is the perfect cell's highest level, moved by r²SCAN's step from its k-point to the true top, and the gap of 2.3 eV is HSE06's by our DFT code.", "As the Fermi level rises through the gap, the defect's charge goes from 0 to −2. (0/−2) lies 2.02 eV above the valence-band top and 0.26 eV below the conduction-band bottom. It takes more than one electron at once (negative U), and there the charge −1 lies 0.17 eV higher. No positive state was found to be stable in the gap (though the crossing (+1/0) lies only 0.03 eV inside the valence band).", "Counting from the valence-band top, the study from r²SCAN's energies, in the same gap, has (+2/0) at 0.04 eV; (0/−2) at 2.04 eV.", "At a charge of −2, it has 1 Cu at 2.35 Å and 3 Al at 2.35 to 2.83 Å, and 2 Se atoms have moved 0.7 to 1.0 Å away from it. At a charge of 0, it has 1 Cu at 2.36 Å, 1 Se at 2.39 Å and 2 Al at 2.50 to 2.55 Å, and one Se atom has moved 1.2 Å away from it.", "So near the conduction-band bottom, and at so high a charge, (0/−2) may not lie in the gap at all, given the error of the correction for the cell's size."]}, "run_times": {"this_property": ["Our DFT code, r²SCAN single point (8 atoms, 75 k-points): 9 s on 4 vCPUs (Intel Xeon).", "Our DFT code, HSE06 single point with band energies (8 atoms, 75 k-points, bands at 1 k-point): 74 s on 16 vCPUs (Intel Xeon).", "Our DFT code, r²SCAN single point with band energies (8 atoms, 147 k-points, bands at 4 k-points): 14 s on 4 vCPUs (Intel Xeon).", "Our DFT code, r²SCAN DFPT Γ-point phonons, permittivity and Born charges with their ground state (8 atoms, 5×5×5 k-mesh, 6×6×6 k-mesh for the field's response in a reduced basis): 4.8 min on 16 vCPUs (Intel Xeon).", "pydefect, finite-size charge corrections, 33 runs: 2 to 3 s each on 4 vCPUs (AMD EPYC), summing to 80 s.", "Its runs, timed or not, include those on the perfect crystal, and the semilocal search for the defect's structures."]}}